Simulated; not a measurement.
{"formula": "MgAg7", "space_group": "Fm-3m", "property": "relaxed structure and formation energy", "method": {"name": "r²SCAN", "program": "dft", "known_error": "On alloys and other crystals with few anions or none in our tests, it missed measured formation enthalpies by 0.05 eV per atom and volumes by 1.5% on average. Its competing phases and elements may have used one too. Put on one zero, their energies agreed within 0.13 meV per atom in nine of ten, but about one magnetic run in fifty ended in another state."}, "notes": ["A learned potential took the relaxation's first steps, and DFT finished it. No distortion of lower symmetry was looked for, except any that an order of spins or orbitals brings, so the crystal may be unstable against one.", "The hull is built from a list of measured and predicted phases of these elements, in the same method. Most of those were relaxed by a learned potential and then loosely by DFT, which in a few left the potential's cell as it was.", "In our tests the cohesive energies of 22 transition metals missed by 0.4 eV per atom on average, and a compound carries its elements' errors in proportion.", "The states at the Fermi level are averaged over about 0.1 eV.", "A label such as Ag1 counts that element's sites, in the structure's order.", "The formation energy is relative to hcp Mg and fcc Ag.", "Our list of phases has no other structure of this formula, so none was compared."], "values": {"formation_energy_eV_per_atom": -0.051, "energy_above_hull_meV_per_atom": 14, "cohesive_energy_eV_per_atom": 2.78, "band_gap_eV": 0.0, "states_at_fermi_level_per_eV_per_atom": 0.3, "unenhanced_sommerfeld_coefficient_mJ_per_K2_per_mol_of_atoms": 0.71, "density_g_per_cm3": 9.31, "volume_Å3_per_atom": 17.37, "magnetic_order": "none", "dimensions_of_bonding": 3, "is_polar": false, "nearest_neighbours_Å": {"Ag–Ag": 2.91, "Mg–Ag": 2.91}, "neighbours": {"Mg": "12 Ag at 2.91 Å [cuboctahedron]", "Ag1": "12 Ag at 2.91 Å [cuboctahedron]", "Ag2": "10 Ag at 2.91 Å and 2 Mg at 2.91 Å [cuboctahedron]"}, "lowest_mixture_of_other_formulas": [{"formula": "Mg3Ag13", "space_group": "P4mm", "share_of_atoms": 0.667, "formation_energy_eV_per_atom": -0.098, "structure_is_by_analogy": true}, {"formula": "Ag", "share_of_atoms": 0.333}], "energy_above_that_mixture_meV_per_atom": 14}, "structure": {"cell": {"a": 8.223}, "sites": [["Mg", "4a", 0, 0, 0], ["Ag", "4b", 0.5, 0.5, 0.5], ["Ag", "24d", 0, 0.25, 0.25]], "relaxed_in": "r²SCAN", "before_relaxation": {"source": "a calculated one from the Alexandria database", "space_group": "Fm-3m", "cell": {"a": 8.313}, "sites": [["Mg", "4a", 0, 0, 0], ["Ag", "4b", 0.5, 0.5, 0.5], ["Ag", "24d", 0, 0.25, 0.25]]}}, "notes_on_the_results": {"notes": ["The relaxed crystal is itself among the listed phases, one from Alexandria.", "No lower state came from starting with parallel spins."]}, "run_times": {"relaxation_and_ground_state": ["The learned potential PET-MAD, first guess at the structure, which DFT may not use (8 atoms): 14 s on 4 vCPUs (AMD EPYC).", "r²SCAN single point, 5 runs (8 atoms): from 5 s (4×4×4 k-mesh, spin-polarised) to 12 s (6×6×6 k-mesh, spin-polarised, light settings) on 4 vCPUs, summing to 42 s.", "r²SCAN relaxation (8 atoms, 7×7×7 k-mesh, 6 steps): 16 s on 4 vCPUs (Intel Xeon).", "r²SCAN single point with band energies (8 atoms, 7×7×7 k-mesh, bands at 72 k-points): 21 s on 4 vCPUs (Intel Xeon).", "Together these used 6.2 vCPU-minutes."]}}